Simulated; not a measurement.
{"formula": "BaTiO3", "space_group": "P4mm", "property": "a dopant's or impurity's charge states, levels and formation energy", "of": {"defect": "interstitial H"}, "series": ["Guests between the atoms in BaTiO3 (P4mm)", "H between the atoms in different crystals"], "results": {"r²SCAN": {"method": {"name": "r²SCAN supercell at one k-point, searched from several starting structures in PBEsol, corrected for its size, and set against HSE06's band edges, with the energies of the states that are stable or nearly so from a larger supercell of 130 atoms", "program": "VASP 6.6.1 for the supercells and the alignment of the band edges, and our DFT code for the host's permittivities, gap in HSE06 and competing phases, with our own scripts for the search, the relaxations and the size correction", "known_error": "As it's run here, 10 levels of interstitial hydrogen were 0.07 eV from measured ones on average, or 25% of their mean depth, and mostly too deep. The tests of the method as it's run here weren't blind: the calculation, and our rules for which values count, were refined after results on those cases had been seen, though nothing was fitted to them. With earlier builds and no larger supercell, a blind test passed our mark on hydrogen in eight semiconductors, whose depths were 0.07 eV from measured ones on average (17% of the mean depth). In wide gaps hydrogen came out deep where a shallow state is also seen. Formation energies were checked only for 8 interstitial 3d metals in Si, and were 0.43 eV (16%) from measured ones on average, and mostly too low.", "formation_energies": "They are VASP's, all lowered by 0.12 eV, which is our DFT code's difference from it on single points at a charge of +1, each with its own elements. That is because VASP's PAW files here are lighter."}, "values": {"host_band_gap_in_HSE06_eV": 3.31, "stable_charges": [1, 0], "transition_levels": [{"charges": "+1/0", "rests_on": "a hydrogen-like model with r²SCAN's band mass", "above_valence_band_eV": 3.31, "below_conduction_band_eV": 0.0, "kind": "shallow donor"}], "formation_energy_with_fermi_level_at_valence_band_top_eV": {"+1": -1.41, "0": 1.9}, "formation_energy_with_fermi_level_in_mid_gap_eV": 0.24, "growth_for_these_energies": {"favours_the_defect": "most", "chemical_potentials_from_elements_at_0_K_eV": {"H": -0.71}, "in_equilibrium_with": ["H₂ gas at 1000 K and 1 bar"]}}, "bader_charges": {"method": "Bader's partition of r²SCAN's density in our DFT code, on VASP's structures and spins, in units of e. They are usually much smaller than formal charges.", "by_the_cell's_charge": {"+1": {"guest": 0.54, "nearest_neighbours": [{"element": "O", "count": 1, "mean_charge": -1.28, "in_the_perfect_crystal": -1.3}]}}}, "second_code": {"method": "Our DFT code repeated the stable states in r²SCAN as single points on VASP's structures and spins, with its own PAW files and its own energies of the elements. It then searched each for a lower electronic state, with the spin free and the atoms held. The structures, the band edges, any change in a larger supercell and any hydrogen-like estimate are taken from the first calculation, so those aren't checked.", "formation_energy_from_the_elements_in_mid_gap": {"VASP_eV": -0.34, "dft_eV": -0.47, "difference_as_percent": -36.2}, "search_by_charge": {"+1": "It found no state more than 0.05 eV lower."}}}, "HSE06": {"method": {"name": "HSE06 supercell at one k-point, with the atoms relaxed from where r²SCAN left them after a search in PBEsol, and corrected for its size, with r²SCAN's changes of energy in a larger supercell of 130 atoms", "program": "Our DFT code, after the semilocal runs in VASP 6.6.1, with our own scripts for the search, the relaxations and the size correction", "known_error": "As it's run here, 10 levels of interstitial hydrogen were 0.06 eV from measured ones on average, or 23% of their mean depth. The tests of the method as it's run here weren't blind: the calculation, and our rules for which values count, were refined after results on those cases had been seen, though nothing was fitted to them. With an earlier build of VASP, no larger supercell and the atoms held, a blind test passed our mark on hydrogen in eight semiconductors, whose depths were 0.09 eV from measured ones on average (20% of the mean depth). In wide gaps hydrogen came out deep where a shallow state is also seen."}, "values": {"host_band_gap_eV": 3.35, "stable_charges": [1, 0], "transition_levels": [{"charges": "+1/0", "rests_on": "a hydrogen-like model with r²SCAN's band mass", "above_valence_band_eV": 3.35, "below_conduction_band_eV": 0.0, "kind": "shallow donor"}]}}, "DD-RSH-CAM": {"method": {"name": "DD-RSH-CAM supercell at one k-point, with the atoms relaxed from where r²SCAN left them after a search in PBEsol, and corrected for its size, with r²SCAN's changes of energy in a larger supercell of 130 atoms", "program": "Our DFT code, after the semilocal runs in VASP 6.6.1, with our own scripts for the search, the relaxations and the size correction", "known_error": "As it's run here, 10 levels of interstitial hydrogen were 0.18 eV from measured ones on average, or 67% of their mean depth, and mostly too deep. We count that as a miss. The tests of the method as it's run here weren't blind: the calculation, and our rules for which values count, were refined after results on those cases had been seen, though nothing was fitted to them. With an earlier build of VASP, no larger supercell and the atoms held, a blind test passed our mark on hydrogen in eight semiconductors, whose depths were 0.13 eV from measured ones on average (29% of the mean depth). In wide gaps hydrogen came out deep where a shallow state is also seen."}, "values": {"host_band_gap_eV": 4.31, "stable_charges": [1, 0], "transition_levels": [{"charges": "+1/0", "above_valence_band_eV": 3.67, "below_conduction_band_eV": 0.64}], "capture_of_a_carrier": {"charge_before": 0, "captures": "hole", "zero_phonon_line_eV": 3.67, "relaxation_energy_eV": 0.92, "mean_phonon_energy_meV": 86, "huang_rhys_factor": 10.7, "classical_barrier_to_nonradiative_capture_eV": 2.06, "emission_peak_if_radiative_eV": 2.75, "emission_width_at_300_K_eV": 0.68}}}}, "agreement": "The functionals r²SCAN, HSE06 and DD-RSH-CAM agree that this defect can turn positive (a donor level), and that it is stable at a charge of +1 and 0. A level counts here however deep it is, and needn't dope the crystal. The one level that can be compared is (+1/0): r²SCAN, HSE06 and DD-RSH-CAM put it 100%, 100% and 85% of the way up their gaps, and differ by 15% of the gap. In r²SCAN and HSE06 it is taken as shallow, with a hydrogen-like model's depth. These results aren't independent: the hybrids start from r²SCAN's structures and spins, or from each other's, and try no other charge, and r²SCAN takes HSE06's band edges.", "formation_energy_from_the_elements_in_mid_gap": {"about": "The guest comes from its element at 0 K, and any atom that it replaces returns to its own, so no compound limits their chemical potentials. The Fermi level is in the middle of HSE06's gap, and each method has its own lowest charge there. The elements have r²SCAN's structures and magnetic orders in each method, but for weak moments and moves worth under 0.05 eV, and any change that r²SCAN found in a larger supercell is added in each. Unless it's noted otherwise, the r²SCAN and rev-vdW-DF2 values are VASP's, shifted by our DFT code's difference from it on single points in r²SCAN. The HSE06 value comes from the same code and supercells as its levels, with no dispersion forces. The rev-vdW-DF2 value comes from single points in VASP on r²SCAN's structures and spins, at each charge within 0.5 eV of the lowest in r²SCAN. HSE06's and rev-vdW-DF2's formation energies haven't been checked against measurements.", "r²SCAN": {"program": "VASP, shifted towards our DFT code", "charge": 1, "energy_eV": -0.47}, "HSE06": {"program": "our DFT code", "charge": 1, "energy_eV": -0.56, "by_charge_with_fermi_level_at_valence_band_top_eV": {"+1": -2.23}}, "rev-vdW-DF2": {"program": "VASP, shifted towards our DFT code", "charge": 1, "energy_eV": -0.32}, "agreement": {"on_the_sign": "they agree", "spread_eV": 0.24, "spread_as_percent_of_the_mean_size": 53}}, "explaining_quantities": {"about": "These are for the first supercell, and the charges that came out stable, except those whose energy is only an estimate. Each functional relaxes from the last one's structure, and stops once it's predicted to gain under 8 meV more (16 in r²SCAN, after its first step), so distances may be a few hundredths of an Å off its own minimum, or still the last one's. One k-point can split bonds that should be equal, by as much as 6% for a soft centre in a narrow gap, and so a splitting of that size doesn't show a real distortion. A guest's move off its site may be false too. Orbitals are Kohn–Sham ones at the supercell's one k-point, which misses the band edges, and count from that functional's own valence-band top with no correction for the cell's charge, so they aren't transition levels. The nearest atoms needn't all be bonded.", "host_band_edges_on_r²SCAN's_structure_with_the_mean_potentials_aligned": {"r²SCAN": {"valence_band_top_eV": 0.0, "conduction_band_bottom_eV": 2.18}, "HSE06": {"valence_band_top_eV": -0.72, "conduction_band_bottom_eV": 2.58}}, "r²SCAN": {"moments_and_shares": "within VASP's atomic spheres", "by_charge": {"+1": {"nearest_atoms_Å": {"O": [0.97, 2.1, 2.2], "Ti": [2.32]}, "largest_move_of_a_host_atom_Å": 0.15, "the_cell's_moment_μB": 0, "highest_filled_orbital": {"eV": -0.29, "percent_on_the_guest": 0}, "lowest_empty_orbital": {"eV": 2.52, "percent_on_the_guest": 0}}}}, "HSE06": {"moments_and_shares": "Hirshfeld's and Voronoi's, in our DFT code", "by_charge": {"+1": {"nearest_atoms_Å": {"O": [0.96, 2.11, 2.21], "Ti": [2.33]}, "largest_move_of_a_host_atom_Å": 0.17, "the_cell's_moment_μB": 0, "highest_filled_orbital": {"eV": -0.29, "percent_on_the_guest": 0}, "lowest_empty_orbital": {"eV": 3.75, "percent_on_the_guest": 0}}}}, "DD-RSH-CAM": {"moments_and_shares": "Hirshfeld's and Voronoi's, in our DFT code", "by_charge": {"+1": {"nearest_atoms_Å": {"O": [0.95, 2.13, 2.22], "Ti": [2.35]}, "largest_move_of_a_host_atom_Å": 0.17, "the_cell's_moment_μB": 0, "highest_filled_orbital": {"eV": -0.29, "percent_on_the_guest": 0}, "lowest_empty_orbital": {"eV": 4.74, "percent_on_the_guest": 0}}, "0": {"nearest_atoms_Å": {"O": [0.95, 2.03, 2.27], "Ti": [2.28]}, "largest_move_of_a_host_atom_Å": 0.2, "the_cell's_moment_μB": 1, "moment_on_the_guest_μB": 0.0, "highest_filled_orbital": {"eV": 1.76, "percent_on_the_guest": 0}, "lowest_empty_orbital": {"eV": 4.7, "percent_on_the_guest": 0}}}}}, "structure": {"host": {"relaxed_in": "r²SCAN", "relaxed_by": "our DFT code", "cell": {"a": 3.972, "c": 4.113}, "sites": [["Ba", "1a", 0, 0, 0], ["Ti", "1b", 0.5, 0.5, 0.4818], ["O", "1b", 0.5, 0.5, 0.0394], ["O", "2c", 0.5, 0, 0.5223]], "starting_structure": "a measured one from the Crystallography Open Database"}, "defect_in_r²SCAN": {"supercell_vectors_Å": [[-3.972, -7.944, -4.113], [3.972, -7.944, 4.113], [-7.944, 3.972, 4.113]], "the_16_nearest_atoms_from_the_guest_by_charge_Å": {"+1": [["O", -0.96, -0.05, 0.05], ["O", 0.99, 1.85, 0.04], ["O", 1.0, -1.96, 0.03], ["Ti", -1.0, 2.09, -0.12], ["Ba", 1.05, -0.04, 2.15], ["Ti", -1.0, -2.18, -0.12], ["Ba", 1.06, -0.05, -2.22], ["O", -0.96, 1.97, -1.96], ["O", -0.96, -2.06, -1.96], ["O", 3.02, -0.05, 0.05], ["O", -0.96, 1.95, 2.16], ["O", -0.96, -2.04, 2.15], ["O", -2.92, 1.93, 0.03], ["Ti", 2.98, 1.92, -0.12], ["O", -2.92, -2.03, 0.03], ["Ba", -2.96, -0.04, 2.03]]}}}, "notes": {"on all the methods": ["By its imaginary polar vibration the perfect crystal would distort at 0 K, and these numbers are for the undistorted form.", "Charges from +1 to −1 were calculated, in a supercell of 60 atoms whose images lie 9.8 Å apart. There, at one mean-value k-point, away from Γ, VASP relaxed 29 defect structures with PBEsol, and then, with r²SCAN, the best at each charge that the defect held. A relaxation stops, often at its first step in the second functional, once it is predicted to gain under 4 meV more in the first or 8 meV in the second (16 after its first step), and that gain is counted. One that runs out of steps may have up to 50 meV left. The size correction (after Kumagai and Oba) uses a static permittivity taken as 21 to over 200 by axis. In our DFT code's perturbation theory with r²SCAN a polar vibration is imaginary, at 130i cm⁻¹, so the crystal has no static permittivity of its own, and that vibration is taken as real and very soft. Of the structures in PBEsol, 12 began from random places, at a charge of +1. Where PBEsol left other forms near the best there, the lowest few were relaxed in r²SCAN too. Last, one in PBEsol began from the best structure of a nearby charge. That stage found no clearly lower state that is counted. Since the first supercell's size can decide between close structures, one more of them, at a charge of +1, was relaxed in r²SCAN in a larger one too. No clearly lower state came of that.", "Only its likeliest places and some random ones were calculated, so a lower one may have been missed.", "Only the nearest neighbours are listed, so longer bonds may be left out.", "Every value leaves out spin–orbit coupling, which in r²SCAN hardly changes the host's gap.", "The host was relaxed with its symmetry kept. On a coarser k-mesh that both codes took, VASP's gap with the supercell's PAW files differs from our DFT code's in HSE06 by −0.095 eV (−2.9%), and in DD-RSH-CAM by −0.104 eV (−2.4%). The conduction-band bottom is set by our DFT code's gap, so depths below it from VASP's cells would change by as much against VASP's own.", "DD-RSH-CAM's share of exact exchange comes from the electronic permittivity in r²SCAN, and wasn't made self-consistent. Fitted to the screening in the random-phase approximation on r²SCAN's bands, its inverse range is 1.45 Å⁻¹.", "The search can still miss a lower structure. In 91 settled defects of a random sample, twelve further random starting structures at each charge that they held lowered the least energy at some Fermi level by over 0.1 eV in 11, in r²SCAN's first supercell. The median of those falls was 0.4 eV (17% of the gap), and the largest 1.9 eV. Counting unstable charges too, 27 of 424 states fell by over 0.1 eV. This record's values include no such further random structures.", "To scale any error here, 0.1 eV is 3% of this crystal's gap in HSE06. The tests and other runs of ours that the methods' notes cite mostly used earlier builds of the programs."], "on r²SCAN": ["Aligned by the mean electrostatic potential, HSE06's valence-band top lies 0.73 eV below r²SCAN's, and its conduction-band bottom 0.40 eV above r²SCAN's, whose gap is 2.18 eV with the supercell's settings. Unless it is said below, a deep level stays put while those edges move, so its depth changes by that edge's shift.", "With r²SCAN, VASP also relaxed the states that are stable or nearly so in a larger supercell, of 130 atoms whose images lie 12.6 Å apart, and corrected them likewise. That changed their energies by −0.03 eV at +1. The results include those changes, while the structures are the first cell's. Any other charge takes the change of the nearest one that was repeated. Counting from the valence-band top, the first cell alone gave (+1/0) shallow, under 0.01 eV from the conduction-band bottom by a hydrogen-like model.", "The level (+1/0) is shallow: no deeper state of its electron was found by a search that began in PBEsol, and a hydrogen-like model with a calculated band mass of 0.67 free-electron masses binds it by under 0.01 eV.", "At a charge of +1, it has 1 O at 0.97 Å.", "With the Fermi level at the valence-band top, the formation energy is 6.42 eV at a charge of −1. By these runs that charge is never stable, and in a larger cell the defect may not keep it.", "H₂ is taken as no richer than at 1000 K and 1 bar, and all else is at 0 K. With the Fermi level less than 1.41 eV above the valence-band top its energy is below zero, so it would form until it had pushed the Fermi level back.", "In such a compound of Ti, HSE06's gap may be too wide as well as too narrow, and the levels' depths err with it. The edges' error also passes into the formation energies of charged states, and of those with a shallow or localised carrier.", "The chemical potentials rest on energies at 0 K in r²SCAN, by our DFT code, of the elements, the host and any competing phases, each relaxed within its symmetry and searched for lower magnetic states in small cells. Those phases were picked from lists of known and predicted crystals by earlier calculations and learned potentials' estimates, so one may have been missed. Unmeasured cells that seem to be only the host with a little of the guest weren't counted."], "on HSE06": ["Our DFT code then relaxed the perfect cell and three of the defect's structures in HSE06, on the same lattice. The perfect cell's atoms moved by up to 0.03 Å, which gained 0.16 eV, and the defect's structures were given the same moves beforehand. The valence-band top and the gap of 3.35 eV are HSE06's by our DFT code for the crystal's own cell, whose atoms were relaxed likewise, but on a k-mesh and with its symmetry kept. That widened the gap by 0.04 eV.", "At each structure's end our DFT code searched for a lower electronic state, with the net spin free. The atoms were held in that search, so it can miss a state that is lower only once they have moved. For the states that count it found none more than 0.03 eV lower.", "With r²SCAN, VASP also relaxed the states that are stable or nearly so in a larger supercell, of 130 atoms whose images lie 12.6 Å apart, and corrected them likewise. That changed their energies by −0.03 eV at +1. HSE06 wasn't run in that cell, and its energies at those charges are given the same changes. Any other charge takes the change of the nearest one that was repeated.", "As the Fermi level rises through the gap, the defect's charge goes from +1 to 0. (+1/0) is shallow: no deeper state of its electron was found, and a hydrogen-like model with a calculated band mass of 0.67 free-electron masses binds it by under 0.01 eV. No negative state was found to be stable in the gap.", "Counting from the valence-band top, the study from r²SCAN's energies, in HSE06's gap of 3.31 eV on r²SCAN's structure, has (+1/0) shallow, under 0.01 eV from the conduction-band bottom by a hydrogen-like model.", "At a charge of +1, it has 1 O at 0.96 Å.", "In HSE06 some of the charge is in a band at a charge of 0, so that state is left out.", "The defect's own relaxation in HSE06 gained 0.04 eV at +1 and 0.05 eV at −1.", "From H₂ gas at 1000 K and 1 bar, whatever else that would form, H⁺ costs −1.52 eV with the Fermi level at the valence-band top.", "These further numbers aren't settled. A state at a charge of 0 isn't counted, since some of the charge is in a band. If it is counted, then by HSE06's own states, at +1, 0 and −1, (+1/0) lies 0.13 eV inside the conduction band. The energy of so spread an electron depends on the cell. At its one k-point, the perfect crystal's lowest empty level lies 0.38 eV above the conduction-band bottom, and the electron gains up to 0.17 eV by exchange with itself.", "A shallow level's depth isn't the hybrid's own, since the model takes the mass and permittivity that the study in r²SCAN used. In such a compound of Ti, HSE06's gap may be too wide as well as too narrow, and the levels' depths err with it."], "on DD-RSH-CAM": ["Our DFT code then relaxed the perfect cell and three of the defect's structures in DD-RSH-CAM, on the same lattice. The perfect cell's atoms moved by up to 0.04 Å, which gained 0.24 eV, and the defect's structures were given the same moves beforehand. The valence-band top and the gap of 4.31 eV are DD-RSH-CAM's by our DFT code for the crystal's own cell, whose atoms were relaxed likewise, but on a k-mesh and with its symmetry kept. That widened the gap by 0.05 eV. DD-RSH-CAM's share of exact exchange falls from 100% at short range to 18% at long range, which is the inverse of the crystal's electronic permittivity, and is half way between at 0.3 Å. Where a band edge is made of d levels whose shell isn't full, DD-RSH-CAM's gap can be far too wide: by 1 to 3 eV in the monoxides from MnO to NiO (Liu et al., 2020, J. Phys.: Condens. Matter 32, 015502). In our tests it is 0.7 eV too wide in TiO₂, whose shell is empty, and in LiCoO₂, whose cobalt has no moment, it is 6.5 eV where HSE06 gives 4.2.", "At each structure's end our DFT code searched for a lower electronic state, with the net spin free. The atoms were held in that search, so it can miss a state that is lower only once they have moved. For the states that count it found none more than 0.03 eV lower.", "With r²SCAN, VASP also relaxed the states that are stable or nearly so in a larger supercell, of 130 atoms whose images lie 12.6 Å apart, and corrected them likewise. That changed their energies by −0.03 eV at +1. DD-RSH-CAM wasn't run in that cell, and its energies at those charges are given the same changes. Any other charge takes the change of the nearest one that was repeated.", "As the Fermi level rises through the gap, the defect's charge goes from +1 to 0. (+1/0) lies 3.67 eV above the valence-band top and 0.64 eV below the conduction-band bottom. No negative state was found to be stable in the gap.", "Counting from the valence-band top, the study from r²SCAN's energies, in HSE06's gap of 3.3 eV, has (+1/0) shallow, under 0.01 eV from the conduction-band bottom by a hydrogen-like model.", "At a charge of +1, it has 1 O at 0.95 Å. At a charge of 0, with one unpaired electron and 81% of the atoms' spin on one Ti, it has 1 O at 0.95 Å.", "The defect's own relaxation in DD-RSH-CAM gained 0.05 eV at +1, 0.60 eV at 0 and 0.08 eV at −1.", "From H₂ gas at 1000 K and 1 bar, whatever else that would form, H⁺ costs −2.21 eV with the Fermi level at the valence-band top.", "At a charge of 0 the defect can capture a hole from the valence-band top, which frees 3.67 eV. The atoms then move, by 2.0 amu^½ Å in mass-weighted distance, and give 0.92 eV to phonons, so the emission peaks at 2.75 eV. Of that relaxation, 0.12 eV is the correction for the cell's size, mostly for the ions' polarisation beyond it. The motion and its forces are only those within the cell. By the forces that set off that motion, the phonons' mean energy is 86 meV, and so the Huang–Rhys factor is 11. That makes the band 0.66 eV wide at half its height in the cold, and 0.68 eV at 300 K. The two states' parabolas cross 2.1 eV up, which is the classical barrier to capture without light. Any error in DD-RSH-CAM's gap passes into these energies. The two charges' structures weren't found in matching places and orientations, and copies that are alike in the crystal can differ in energy in this supercell at its one k-point. So the final state was relaxed again from its copy nearest the initial structure, and ended 0.07 eV lower. The relaxation above is to the state as first found, and is unsure by at least that difference, which is 8% of it. Stiff modes rule the phonons' mean energy, so the Huang–Rhys factor is a lower bound. This hybrid's light, as it's calculated here, wasn't checked against measurement."]}, "run_times": ["HSE06 single point, with a search for lower states, in our DFT code (60 atoms): 375 s on 8 vCPUs (Intel Xeon).", "HSE06 relaxation, with a search for lower states, in our DFT code, 4 runs (60 to 61 atoms): 280 to 972 s each on 8 vCPUs (AMD EPYC, Intel Xeon).", "HSE06 band edges of the host in our DFT code (5 atoms): 8 s on 16 vCPUs (AMD EPYC).", "HSE06 relaxation of the host's own cell in our DFT code (5 atoms): 14 s on 8 vCPUs (AMD EPYC).", "HSE06 band edges of the host in our DFT code (5 atoms): 40 s on 8 vCPUs (Intel Xeon).", "DD-RSH-CAM single point, with a search for lower states, in our DFT code, 2 runs (60 to 61 atoms): 120 to 703 s each on 8 vCPUs (AMD EPYC, Intel Xeon).", "DD-RSH-CAM relaxation, with a search for lower states, in our DFT code, 5 runs (60 to 61 atoms): 461 to 2,457 s each on 8 vCPUs (AMD EPYC, Intel Xeon).", "DD-RSH-CAM band edges of the host in our DFT code (5 atoms): 9 s on 16 vCPUs (AMD EPYC).", "DD-RSH-CAM relaxation of the host's own cell in our DFT code (5 atoms): 21 s on 8 vCPUs (AMD EPYC).", "DD-RSH-CAM band edges of the host in our DFT code (5 atoms): 21 s on 8 vCPUs (AMD EPYC).", "HSE06 single point of a reference in our DFT code (2 atoms): 5 s on 8 vCPUs (AMD EPYC).", "DD-RSH-CAM single point of a reference in our DFT code (2 atoms): 7 s on 8 vCPUs (AMD EPYC).", "r²SCAN single point, with a search for lower states, in our DFT code, 2 runs (60 to 61 atoms): 35 s each on 8 vCPUs (AMD EPYC).", "r²SCAN single point of a reference in our DFT code (2 atoms): 4 s on 8 vCPUs (AMD EPYC)."]}